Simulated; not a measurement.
{"formula": "Mn2(PO4)Cl", "space_group": "Pna2_1", "property": "altermagnetism and spin splitting", "method": {"name": "r²SCAN+U (U = 1.7 eV on Mn)", "program": "dft", "known_error": "Its classing of a given order agreed with a second analysis for all 137 antiferromagnets in our tests, and r²SCAN overstated the largest splitting by 40% in the one metal that we set against photoemission (Yang et al., arXiv:2405.12575)."}, "notes": ["These values belong to the calculated collinear order, which may well not be the real one, and another order would have others.", "The remaining notes are on the crystal's structure and ground state.", "In our tests on oxides of divalent Mn or Ni, the gap in r²SCAN with a U was mostly too narrow, by up to 1.8 eV.", "r²SCAN+U can choose the wrong magnetic order, or give one to a crystal that really has none."], "structure": {"cell": {"a": 11.416, "b": 8.097, "c": 4.916}, "sites": [["Mn", "4a", 0.1201, 0.1043, 0], ["Mn", "4a", 0.1241, 0.6539, 0.0039], ["P", "4a", 0.1637, 0.878, 0.4544], ["O", "4a", 0.0444, 0.8756, 0.3015], ["O", "4a", 0.1494, 0.8782, 0.7645], ["O", "4a", 0.2258, 0.0358, 0.355], ["O", "4a", 0.2287, 0.7227, 0.3544], ["Cl", "4a", 0.066, 0.3788, 0.2637]], "relaxed_in": "r²SCAN+U (U = 1.7 eV on Mn)", "starting_structure": "a measured one from the Crystallography Open Database"}, "values": {"is_altermagnet": true, "largest_spin_moment_within_a_sphere_μB": 4.21, "wave_type": "d", "mean_splitting_in_the_top_1_eV_of_filled_states_eV": 0.02, "mean_splitting_in_the_bottom_1_eV_of_empty_states_eV": 0.007, "largest_splitting_in_those_filled_states_eV": 0.152, "is_clearly_below_other_sorts_of_order": false, "best_other_order_less_best_altermagnet_meV_per_magnetic_atom": 0.4}, "ground_state": {"method": "r²SCAN+U", "program": "dft", "energy_above_hull_meV_per_atom": 0, "magnetic_order": "antiferromagnetic"}, "notes_on_the_results": {"notes": ["In the calculated order, spins are opposed in all of the Mn1–Mn2 pairs at 3.65 Å and in all at 3.83 Å. An element's sites are numbered as they come in the structure. The real crystal's pattern can be another.", "It is an altermagnet, of d-wave type. No translation or inversion takes one spin's atoms to the other's, but a twofold screw rotation does. So the two spins' bands are split, with a sign that changes across two surfaces through Γ. Of the orders that were searched, the best that isn't an altermagnet lies 0.7 meV per Mn higher. An order that alternates from cell to cell is no altermagnet. For each of the 7 distinct ways to double the cell, the one that is most like this order was also run, with no atom moved from this order's own relaxed structure. The lowest of those, which alternates across the (100) planes, lies within 0.5 meV per Mn of it, which is too close to rank. The energy that is given for the best other order counts the lowest of the doubled cells too.", "The splittings leave out spin–orbit coupling, and are between each band and the same band of the other spin at its k-point. A mean splitting is over a mesh of 251 k-points that is skewed to keep off the planes where symmetry allows no splitting. The largest splitting found in the top 1 eV of the filled states is 0.15 eV, between −0.75 and −0.60 eV from the valence top, at a point near k = (0.02, 0.31, 0.23). Bands are paired in order of energy, which understates a splitting where they cross. Here k is in the reciprocal axes of the conventional cell."]}, "run_times": {"this_property": ["r²SCAN+U single point with band energies (32 atoms, 96 k-points, bands at 125 k-points, spin-polarised): 2.6 min on 16 vCPUs (AMD EPYC).", "r²SCAN+U single point, 8 runs (spin-polarised): from 37 s (32 atoms, 64 k-points) to 2.2 min (64 atoms, 32 k-points) on 16 vCPUs, summing to 9.4 min.", "Together these used 3.2 vCPU-hours."]}}